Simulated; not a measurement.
{"formula": "NpPuO6Br2", "space_group": "C2/m", "property": "plasma frequency and Fermi velocity", "method": {"name": "r²SCAN+U (U = 1 eV on Np and 1 eV on Pu)", "program": "The DFT code and BoltzTraP2 26.3.1", "known_error": "In our tests on 28 metals, its plasma frequencies missed the measured ones by 13% in the median and were mostly too high, most of all in the magnets Fe and FeSn, at 1.7 and 2.6 times the measured."}, "notes": ["BoltzTraP2 interpolated the bands from 15539 irreducible k-points. The sums over the Fermi surface are at 300 K, without spin–orbit coupling. The plasma frequency is Drude's, unscreened. All electrons are taken to have one mean free path λ, which isn't calculated. Correlations that make electrons heavier are left out.", "In reality an actinide's 5f bands are much changed by spin–orbit coupling and by correlation, which are left out, so these figures are only a rough guide wherever those bands reach the Fermi level.", "These figures depend on the U, and this method can leave a real Mott insulator metallic.", "These are the figures of the magnetic order that is given, and can change much with that order.", "The remaining notes are on the crystal's structure and ground state.", "An order of f orbitals can distort a crystal far more here than it really does.", "r²SCAN+U can choose the wrong magnetic order, or give one to a crystal that really has none."], "caution": "Some of these results are doubtful; see the notes after them.", "structure": {"cell": {"a": 12.09, "b": 5.695, "c": 6.165, "beta": 90.66}, "sites": [["Np", "2a", 0, 0, 0], ["Pu", "2d", 0, 0.5, 0.5], ["Br", "4i", 0.2446, 0, 1.001], ["O", "4i", 0.3575, 0, 0.5059], ["O", "8j", 0.0006, 0.2299, 0.2172]], "relaxed_in": "r²SCAN+U (U = 1 eV on Np and 1 eV on Pu)", "starting_structure": "a calculated one from the Alexandria database"}, "values": {"plasma_frequency_eV": 2.52, "rms_fermi_velocity_1e5_m_per_s": 3.72, "resistivity_times_mean_free_path_1e-16_ohm_m2": 71.8, "lowest_plasma_frequency_eV": 0.07, "highest_plasma_frequency_eV": 4.36, "resistivity_times_mean_free_path_along_best_axis_1e-16_ohm_m2": 24.1, "resistivity_times_mean_free_path_along_worst_axis_1e-16_ohm_m2": null, "spin_polarisation_of_current_percent": -19}, "ground_state": {"method": "r²SCAN+U", "program": "dft", "energy_above_hull_meV_per_atom": 141, "magnetic_order": "ferrimagnetic", "kind_of_order_is_decided_in_this_method": false}, "notes_on_the_results": {"notes": ["The plasma frequency is 4.36 eV along b, 0.08 at 8° from the normal to the bc plane and 0.07 at 8° from c, with a root mean square of 2.52.", "The resistivity times λ is 24.1 × 10⁻¹⁶ Ω m² along b, 7100 at 3° from the normal to the bc plane and 7800 at 3° from c, with a harmonic mean of 71.8. A product of over 999 isn't given as a value, since it is only rough, and the k-mesh's noise can make it far too low.", "The mean plasma frequency is 1.61 eV for the majority spin and 1.94 eV for the minority spin, which add in squares. In these sums the two spins have 0.34 and 0.04 states per eV and atom, with root-mean-square velocities of 2.50 and 9.21 × 10⁵ m/s. With one relaxation time, the current's spin polarisation is 19%, in favour of the minority spin.", "A plasma frequency under 0.2 eV may be mostly the k-mesh's noise.", "Its free electrons move almost only along one direction. Such a metal often opens a gap by a Peierls distortion, which needs a larger cell or less symmetry than the relaxation allows.", "The remaining notes are on the crystal's structure and ground state.", "Started from a learned potential's guess instead, DFT relaxes the crystal into another form, with space group P-1 and 21.16 Å³ per atom, which is 11 meV per atom lower, and which the energy above the hull doesn't count.", "The ground state's moments on plutonium are the spins alone, without the orbital moments that spin–orbit coupling brings. The real moments on plutonium, and their order, may be quite different, or they may vanish.", "The magnetic order is undecided, since the lowest states are too close to rank with confidence.", "In its magnetic order, a distortion shifts atoms by up to 0.03 Å, which is averaged out in the structure that is given.", "The crystal comes out as a metal with its U, which suits insulators: a U favours moments, and an order of charges or orbitals that would open a gap can be missed."]}, "run_times": {"this_property": ["r²SCAN+U single point with band energies, 78 runs (20 atoms, 192 k-points, spin-polarised): from 2.5 min (bands at 389 k-points) to 14 min (bands at 320 k-points) on 16 vCPUs, summing to 9.8 h.", "BoltzTraP2, band interpolation and Boltzmann transport, 5 runs (20 atoms, 12 bands): from 5 s (55 irreducible k-points) to 36 s (2,668 irreducible k-points) on 4 vCPUs, summing to 60 s.", "BoltzTraP2, band interpolation and Boltzmann transport, 2 runs (20 atoms, 12 bands): 2.6 min (7,424 irreducible k-points) and 14 min (15,539 irreducible k-points) on 32 vCPUs (Intel Xeon).", "Together these used 165 vCPU-hours."]}}